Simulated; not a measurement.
{"formula": "Cs2Ag2TiS4", "space_group": "P4_2/mcm", "property": "the gap in a hybrid made for molecules, with unscreened exchange at long range", "method": {"name": "a long-range corrected hybrid, starting from the crystal as relaxed in r²SCAN+rVV10", "program": "dft", "settings": {"hybrid": "LC-wPBE"}, "run_in": "LC-ωPBE", "as_run": ["The DFT code calculated the crystal as relaxed in r²SCAN+rVV10, with no atom moved, in LC-ωPBE, which has no exact exchange at short range and 100% at long range, on PBE."], "in_general": "CAM-B3LYP (Yanai et al., 2004) and LC-ωPBE (Vydrov and Scuseria, 2006) lack a crystal's screening. Spin–orbit coupling and zero-point motion are left out. Allowing for those, in our tests CAM-B3LYP's gaps were 1 to 3 eV too wide in semiconductors and main-group oxides, and LC-ωPBE's 4 to 5, reaching 5 and 7 with partly filled d shells. CAM-B3LYP was within about 1 eV in alkali halides and alkaline-earth fluorides. The DFT code gives the levels and the moments. Our own scripts find the band edges, taking levels between the k-mesh's points from a like hybrid of shorter range."}, "notes": ["The DFT code calculated the crystal as relaxed in r²SCAN+rVV10, with no atom moved, in LC-ωPBE, which has no exact exchange at short range and 100% at long range, on PBE."], "structure": {"cell": {"a": 6.005, "c": 13.597}, "sites": [["Cs", "4i", 0.2714, 0.2714, 0], ["Ag", "4e", 0, 0.5, 0.25], ["Ti", "2b", 0, 0, 0.25], ["S", "8o", 0.2158, 0.2158, 0.3513]], "relaxed_in": "r²SCAN+rVV10", "starting_structure": "a measured one from the Crystallography Open Database"}, "values": {"band_gap_by_LC-ωPBE_in_eV": 6.88}, "notes_on_the_results": {"notes": ["Band gap (LC-ωPBE): 6.88 eV, indirect, from M to Γ. The least direct gap is 7.68 eV, at M. r²SCAN+rVV10's own gap is 1.75 eV, and its least direct gap is 2.08 eV."]}, "run_times": {"this_calculation": ["LC-ωPBE single point (18 atoms, 18 k-points): 1.8 min on 16 vCPUs (AMD EPYC).", "The DFT code, double-range-separated hybrid single point with band energies (18 atoms, 18 k-points, bands at 4 k-points): 2.8 min on 16 vCPUs (Intel Xeon).", "Together these used 72 vCPU-minutes."]}}